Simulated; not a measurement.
{"formula": "TiTa2Te4", "space_group": "C2/m", "property": "Bader charges", "method": {"name": "r²SCAN, with Bader's analysis of the density", "program": "our DFT code", "known_error": "In our tests on over 100 crystals, our DFT code's and VASP's mean charges of an element differed by 0.01 e in the median, and by about 0.3 e at most, in perchlorates, where our DFT code's match a calculation with all the electrons."}, "notes": ["Sites are numbered by element in the order of the structure's list, and are given only where an element's atoms differ by 0.05 e or more.", "A Bader charge is not an oxidation state: in a salt it's usually smaller, and in an alloy it also counts how the atoms share the space.", "Our own script averages the atoms' charges, and gives any maximum of the density on a bond between two like atoms of a non-metal or metalloid to those atoms.", "Electrons between the atoms, as in an electride, count as an atom's unless the density has a maximum there.", "The values leave out spin–orbit coupling.", "The remaining notes are on the crystal's structure and ground state.", "r²SCAN can give a metal moments that are too large, or that the real one lacks, and can choose the wrong order."], "values": {"mean_charges_e": {"Ti": 1.3, "Ta": 1.06, "Te": -0.86}, "charges_of_unlike_sites_e": {"Te1": -0.78, "Te2": -0.93}, "mean_basin_volumes_Å3": {"Ti": 12.7, "Ta": 16.4, "Te": 31.4}}, "structure": {"cell": {"a": 15.145, "b": 3.672, "c": 6.757, "beta": 114.33}, "sites": [["Ti", "2a", 0, 0, 0], ["Ta", "4i", 0.2546, 0, 0.3304], ["Te", "4i", 0.1016, 0, 0.4501], ["Te", "4i", 0.3571, 0, 0.0208]], "relaxed_in": "r²SCAN", "starting_structure": "a calculated one from the Alexandria database"}, "ground_state": {"method": "r²SCAN", "program": "our DFT code", "energy_above_hull_meV_per_atom": 42, "magnetic_order": "antiferromagnetic"}, "run_times": {"this_property": ["Our DFT code, r²SCAN single point with Bader charges (14 atoms, 320 k-points, spin-polarised): 69 s on 16 vCPUs (AMD EPYC)."]}}